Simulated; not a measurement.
{"formula": "BaAgIn2", "space_group": "Cmcm", "property": "orbital make-up of the electronic states", "method": {"name": "r²SCAN, with Löwdin's projections of the states", "program": "our DFT code", "known_error": "In our tests on 61 crystals, our DFT code and VASP agreed within 0.05 eV on a centre and 1 point on a share nine times in ten, but another choice of orbitals often changes a share by 10 to 60% of itself, and typically moves a centre by 0.1 eV, or by 0.3 for an early metal's d and 0.7 for a metal's p."}, "notes": ["Our DFT code projects the states on free atoms' orbitals, made orthogonal by Löwdin's method, and our own script averages over energy, so counts and shares are approximate.", "A shell's centre is the mean energy of the middle 80% of its filled states, over all its element's atoms, and its marks are the means around their 10% and 90% points. Its count includes its share of the bonds, so a formally empty shell has one too.", "Energies are from the Fermi level, and states are counted down to −12 eV, or −17 for Ba 5p, In 5s and In 5p. A shell may have gaps between its marks, so its centre is a mean and needn't be a level. Weight in a distant band can pull a mark far out, and the centre too.", "Densities of states are of both spins, and are converged to about 5%, except beside narrow peaks and in dips. Those at the Fermi level are averaged over about 0.1 eV, so beside a steep edge they take in its tail.", "The rest of the states lies in shells that aren't named, such as most elements' outer s, or in no orbital, as between the atoms. Most metals' empty p shells aren't projected on, so their neighbours' counts and shares take in part of that weight.", "The empty d shell of Ba is projected on for the shares, and not for the counts.", "The d shell of Ba is wide enough to take in part of the neighbours' states, so its weight at the Fermi level can be too high.", "These states are calculated without spin–orbit coupling, which would split Ba 5p and In 5p."], "structure": {"cell": {"a": 4.606, "b": 12.651, "c": 8.064}, "sites": [["Ba", "4c", 0, 0.0481, 0.25], ["Ag", "4c", 0, 0.7715, 0.25], ["In", "8f", 0, 0.3359, 0.0584]], "relaxed_in": "r²SCAN", "starting_structure": "a calculated one from the Alexandria database"}, "values": {"filled_shells": {"Ba 5p": {"electrons_per_atom": 6.0, "centre_eV": -14.15, "lower_mark_eV": -14.4, "upper_mark_eV": -14.0}, "Ag 4d": {"electrons_per_atom": 9.8, "centre_eV": -5.2, "lower_mark_eV": -5.9, "upper_mark_eV": -4.5}, "In 5s": {"electrons_per_atom": 1.4, "centre_eV": -5.21, "lower_mark_eV": -7.6, "upper_mark_eV": -1.7}, "In 5p": {"electrons_per_atom": 2.5, "centre_eV": -2.2, "lower_mark_eV": -6.5, "upper_mark_eV": -0.3}}, "states_at_the_fermi_level_per_eV_per_atom": 0.47, "mean_states_per_eV_per_atom_in_ranges_from_the_fermi_level": {"−1.5 to 0 eV": 0.53, "−0.3 to 0 eV": 0.5, "0 to 0.3 eV": 0.43, "0 to 1.5 eV": 0.45}, "shares_at_the_fermi_level_percent": {"In 5p": 55, "Ba 5d": 28, "In 5s": 7, "Ag 4d": 3, "the rest": 7}, "states_at_the_fermi_level_per_eV_per_atom_of_its_element": {"Ba 5d": 0.53, "Ag 4d": 0.057, "In 5s": 0.066, "In 5p": 0.51}}, "ground_state": {"method": "r²SCAN", "program": "our DFT code", "energy_above_hull_meV_per_atom": 46, "magnetic_order": "none"}, "notes_on_the_results": {"notes": ["Within 1.5 eV of the Fermi level the density of states, per eV and atom and averaged over about 0.1 eV, is highest (0.60) at −1.20 eV. Within 1.5 eV of the Fermi level it is lowest (0.33) at +0.55 eV.", "The remaining notes are on the crystal's structure and ground state.", "The crystal's relaxation began in space group P2_1/m with 8 atoms in the primitive cell, and ended within 0.03 Å of the higher symmetry of space group Cmcm."]}, "run_times": {"this_property": ["Our DFT code, r²SCAN single point with density of states, 2 runs (8 atoms, 320 k-points, 1,800-point k-mesh for the density of states): 29 to 34 s each on 16 vCPUs (AMD EPYC).", "Of these, the runs added for the analysis of the shells (methods run: r²SCAN) used 7.7 vCPU-minutes.", "Of these, the runs added for the analysis of the Fermi level (methods run: r²SCAN) used 9.1 vCPU-minutes.", "A calculation may also rest on runs that weren't added for it."]}}